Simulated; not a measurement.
{"step": "CCHCHCC* → CHCC* + CHC*", "face": "Mo(111)", "about": "Part of a network of reactions for the thermal atomic layer deposition of Mo on itself. The slab was cut from the crystal at rev-vdW-DF2's lattice (a = 3.149 Å), and is 9.7 Å thick, with its lowest 50% of atoms held. In rev-vdW-DF2 its surface energy is 8% above that of the lowest face that was tried, (110). In rev-vdW-DF2's tests of this slab with Cl, CO and an adatom, a finer k-mesh than the energies' moved an energy of adsorption by up to 0.03 eV (1.5%), a wider cell (where the site was the same) by 0.010 eV (0.6%), and more held layers by 0.06 eV (3.7%), where the percentages are of those energies' mean size.", "method": "Plane-wave PAW DFT in our DFT code. rev-vdW-DF2 made the structures and vibrations, from starts that learned potentials proposed, and r²SCAN+rVV10, optB88-vdW and RPBE are single points on those structures. optB88-vdW is close kin to rev-vdW-DF2, so their agreement shows little, and RPBE has no dispersion, so it binds large fragments too weakly. A star marks what is adsorbed. Each fragment is alone in its cell on a clean face, where a film that grows is crowded and rough. Energies are electronic, with no zero-point energy unless they say so. The slab is Mo84, with its lowest 42 atoms held, in a cell of 1.20 nm² by 25 Å, with a dipole correction. Its k-mesh is 2×2 shifted for structures and 3×3 shifted for energies, which are extrapolated from a Gaussian smearing of 0.2 eV. Each energy had a search for lower electronic states. rev-vdW-DF2's also tested for a magnet, and the other methods have spin only where it found one. Wavenumbers are with the slab held still, so by the reduced mass the stretch of a bond to one of its atoms is too low, by up to about half where that atom is much the lighter. Reactants and products are each at their lowest found, and apart, from runs that aren't among those timed here. Atoms count as bonded within 1.22 times the sum of their covalent radii plus 0.1 Å, and hollows of different stacking aren't told apart.", "search": "The learned potential PET-MAD began 18 scans and 40 guesses with the bonds half made, and refined the lowest, which it also tried at 24 other places. Another learned potential climbed from 32 copies of the lowest tops. DFT tried 3 of the lowest paths, and a lower one may exist. Moves between sites and conformers are taken to be faster than the step. One calculator jumped between all these structures, which is the likely cause of any warning on its trajectory's energy.", "known_errors": ["Against 15 barriers of small molecules on Ru, Rh, Ir and NiAl, derived from measurements (three are those of functionals that match molecular beams, one of them RPBE), the mean absolute error was 0.41 eV (46% of the mean size) in rev-vdW-DF2, 0.50 (55%) in r²SCAN+rVV10, 0.35 (39%) in optB88-vdW and 0.16 (18%) in RPBE. On average rev-vdW-DF2 put the 7 from the gas 0.56 eV (77%) too low, the 5 splittings on the surface 0.29 eV (31%) too low and the 3 recombinations 0.28 eV (22%) too high. In rev-vdW-DF2, 29 differences between them of over 0.2 eV (0.87 on average) were 58% off, and 86% had the right sign. So rev-vdW-DF2 missed our pass mark (0.2 eV and 25%, with differences under 50% off and 85% right in sign). RPBE met it. Trends between faces are barely tested. No measured case had a halogen, a precursor or a large ligand, or was on Mo or a silicide.", "A random 162 steps were searched again on PET-MAD alone, about three times as hard and from another seed. In rev-vdW-DF2 its top was over 0.1 eV lower (about 14% of a typical barrier) in 24, and that much higher in 11. Only 10 of the lower ones were converged saddles that lead to the products, and those were at most 0.5 eV lower.", "As a test of the program alone, VASP made r²SCAN+rVV10 single points on the same structures for 1099 steps of smaller fragments without spin. Its barriers differed from our DFT code's by a mean 0.004 eV (0.6% of their mean size), and by at most 0.03."], "outcome": "The top is a saddle that was converged on DFT's forces, with a negative curvature along its mode. DFT relaxations from its two sides gave the structures before and after it. Those could stop at 0.05 eV/Å, so either may be a shelf and no true minimum.", "top_above_the_reactants_eV": {"rev-vdW-DF2": 1.19, "r²SCAN+rVV10": 1.13, "optB88-vdW": 1.29, "RPBE": 1.32, "range": "0.19 eV, 15% of their mean size (0.16 eV without RPBE)"}, "reaction_energy_eV": {"rev-vdW-DF2": -0.33, "r²SCAN+rVV10": -0.54, "optB88-vdW": -0.25, "RPBE": -0.26, "range": "0.29 eV, 84% of their mean size (0.29 eV without RPBE)", "signs": "agree"}, "rates": {"about": "By transition-state theory, at kT/h over the highest in free energy of the top and the two sides, with no tunnelling, diffusion or count of equivalent paths. Where two fragments meet, a constant is per site, and is to be multiplied by both coverages. The adsorbate's atoms vibrate harmonically on a rigid slab, with imaginary modes and those under 50 cm⁻¹ raised to that, which understates the entropy of what is loosely bound.", "°C": [200, 300, 400], "forward": {"rev-vdW-DF2_zero_point_change_to_the_top_eV": -0.14, "rev-vdW-DF2_prefactor_over_the_top_at_300_°C_per_s": "1.8e+13", "log10_rate_constant_per_s": {"rev-vdW-DF2": [2.0, 4.1, 5.5], "r²SCAN+rVV10": [2.6, 4.6, 6.0], "optB88-vdW": [0.9, 3.1, 4.7], "RPBE": [0.6, 2.9, 4.5], "range": [2.0, 1.7, 1.5], "range_without_RPBE": [1.7, 1.5, 1.3]}}, "backward": {"rev-vdW-DF2_zero_point_change_to_the_top_eV": 0.0, "rev-vdW-DF2_prefactor_over_the_top_at_300_°C_per_s": "5.5e+12", "log10_rate_constant_per_s": {"rev-vdW-DF2": [-3.4, -0.6, 1.4], "r²SCAN+rVV10": [-5.0, -1.9, 0.3], "optB88-vdW": [-3.8, -0.9, 1.2], "RPBE": [-4.1, -1.1, 0.9], "range": [1.6, 1.3, 1.1], "range_without_RPBE": [1.6, 1.3, 1.1]}}}, "in_rev-vdW-DF2": {"apart": {"CCHCHCC*": "C to 4 Mo (×3); C to 1 Mo (×2)", "CHC*": "C to 4 Mo (×2)", "CHCC*": "C to 4 Mo (×2); C to 2 Mo"}, "along_the_path": {"before": {"eV_against_the_top_on_the_structures_mesh": -0.1, "parting_C3–C5_Å": 1.56, "bonded": "C to 4 Mo (×3); C to 2 Mo (×2)"}, "top": {"eV_against_the_top_on_the_structures_mesh": 0.0, "parting_C3–C5_Å": 1.85, "bonded": "C to 4 Mo (×4); C to 2 Mo"}, "after": {"eV_against_the_top_on_the_structures_mesh": -0.94, "parting_C3–C5_Å": 2.76, "bonded": "C to 4 Mo (×3); C to 3 Mo (×2)"}}, "at_the_top": {"bonds_to_the_slab_Å": {"C1–Mo(s)": [2.2, 2.21, 2.26, 2.27], "C2–Mo(s)": [2.2, 2.24, 2.41, 2.56], "C3–Mo(s)": [2.17, 2.34], "C5–Mo(s)": [2.34, 2.37, 2.44, 2.61], "C7–Mo(s)": [2.16, 2.19, 2.24, 2.25]}, "own_bonds_Å": {"C1–C2": 1.44, "C2–C3": 1.44, "C3–H4": 1.09, "C3–C5": 1.85, "C5–H6": 1.12, "C5–C7": 1.47}, "bader_charge_e": -2.93, "bader_charges_e": {"C1": -0.84, "C2": -0.53, "C3": -0.37, "H4": 0.08, "C5": -0.39, "H6": 0.02, "C7": -0.9}, "work_function_eV": {"clean": 4.27, "with_it": 4.09}, "d_band_centre_of_the_bonded_atoms_when_clean_eV": -0.17, "largest_move_of_a_slab_atom_Å": 0.18, "wavenumbers_cm-1": "271i 213 259 294 323 365 385 393 440 446 472 592 719 775 837 977 1087 1113 1223 2764 3054", "structure_Å": "C1 0.00 0.00 0.55; C2 1.25 -0.72 0.62; C3 1.85 -1.84 1.29; H4 1.67 -2.07 2.35; C5 3.36 -2.80 0.85; H6 3.31 -3.51 1.72; C7 4.71 -2.30 0.53; Mo(s) 0.88 -0.15 -1.52; Mo(s) -1.80 0.33 -0.67; Mo(s) -0.88 -2.03 0.06; Mo(s) 0.04 2.16 0.06; Mo(s) 1.59 -2.72 -0.67; Mo(s) 3.36 -0.57 0.04; Mo(s) 4.13 -3.06 -1.44; Mo(s) 2.52 -5.14 0.04; Mo(s) 5.94 -1.01 -0.68; Mo(s) 6.54 -3.51 0.07"}}, "run_times": ["a search for a fragment's poses with the learned potential PET-MAD (91 atoms): 357 s on 16 vCPUs (AMD EPYC).", "a search for a step's saddles with the learned potential PET-MAD (91 atoms): 1,063 s on 16 vCPUs (Intel Xeon).", "rev-vdW-DF2 search for a saddle and its ends in our DFT code, with the learned potential PET-MAD choosing the steps, 2 runs (91 atoms): 1,013 to 1,732 s each on 16 vCPUs (Intel Xeon).", "rev-vdW-DF2 relaxation of a slab in our DFT code (84 atoms): 71 s on 16 vCPUs (Intel Xeon).", "rev-vdW-DF2 single point on a slab in our DFT code, with a search for lower electronic states, 3 runs (84 to 91 atoms): 55 to 2,024 s each on 16 vCPUs (AMD EPYC, Intel Xeon).", "r²SCAN+rVV10 single point on a slab in our DFT code, with a search for lower electronic states, 2 runs (84 to 91 atoms): 183 to 444 s each on 16 vCPUs (AMD EPYC).", "optB88-vdW single point on a slab in our DFT code, with a search for lower electronic states, 2 runs (84 to 91 atoms): 81 to 177 s each on 16 vCPUs (Intel Xeon).", "RPBE single point on a slab in our DFT code, with a search for lower electronic states, 2 runs (84 to 91 atoms): 46 to 168 s each on 16 vCPUs (AMD EPYC, Intel Xeon).", "searches for saddles and their ends with a learned potential, and not DFT (91 atoms): 30 s on one shared H100.", "rev-vdW-DF2 force constants of an adsorbate by finite differences in our DFT code, 2 runs (91 atoms): 512 to 740 s each on 16 vCPUs (AMD EPYC, Intel Xeon)."]}